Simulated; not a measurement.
{"formula": "Rb2K4Zn2O5", "space_group": "C2/m", "property": "orbital make-up of the electronic states", "method": {"name": "r²SCAN, with Löwdin's projections of the states", "program": "our DFT code", "known_error": "In our tests on 61 crystals, our DFT code and VASP agreed within 0.05 eV on a centre and 1 point on a share nine times in ten, but another choice of orbitals often changes a share by 10 to 60% of itself, and typically moves a centre by 0.1 eV, or by 0.3 for an early metal's d and 0.7 for a metal's p."}, "notes": ["Our DFT code projects the states on free atoms' orbitals, made orthogonal by Löwdin's method, and our own script averages over energy, so counts and shares are approximate.", "A shell's centre is the mean energy of the middle 80% of its filled states, over all its element's atoms, and its marks are the means around their 10% and 90% points. Its count includes its share of the bonds, so a formally empty shell has one too.", "What a shell has below the lowest energy that is counted, as in the 2s bands of N, O and F, is left out, so its count can be short.", "In our tests against measurement (in arXiv:1505.05245 and arXiv:2007.11150), r²SCAN put the d states of Zn and Cd 1.6 to 3.2 eV too high.", "The shares of the highest filled and the lowest empty state are means over any states that are degenerate with them. Those within 0.3 eV can differ, since a flatter band nearby can outweigh that state.", "These states are calculated without spin–orbit coupling, which would split Rb 4p.", "The remaining notes are on the crystal's structure and ground state.", "The gap of an oxide of Zn, Cd, In or tetravalent Sn in r²SCAN is often half the real one."], "caution": "Some of these results are doubtful; see the notes after them.", "values": {"filled_shells": {"Rb 4p": {"electrons_per_atom": 6.0, "centre_eV": -11.18, "lower_mark_eV": -11.5, "upper_mark_eV": -10.8}, "K 3p": {"electrons_per_atom": 6.0, "centre_eV": -12.96, "lower_mark_eV": -13.3, "upper_mark_eV": -12.7}, "Zn 3d": {"electrons_per_atom": 9.9, "centre_eV": -5.13, "lower_mark_eV": -5.5, "upper_mark_eV": -3.4}, "O 2p": {"electrons_per_atom": 5.4, "centre_eV": -1.24, "lower_mark_eV": -3.6, "upper_mark_eV": -0.2}}, "shares_within_0.3_eV_of_the_valence_band_top_percent": {"O 2p": 81, "Zn 3d": 14, "the rest": 5}, "shares_within_0.3_eV_of_the_conduction_band_bottom_percent": {"O 2p": 10, "Zn 3d": 2, "the rest": 88}, "shares_of_the_highest_filled_state_percent": {"O 2p": 83, "Zn 3d": 14, "the rest": 3}, "shares_of_the_lowest_empty_state_percent": {"O 2p": 6, "Zn 3d": 2, "the rest": 92}}, "structure": {"cell": {"a": 6.776, "b": 11.671, "c": 6.676, "beta": 91.67}, "sites": [["Rb", "4i", 0.3352, 0, 0.3071], ["K", "4g", 0, 0.2301, 0], ["K", "4h", 0, 0.2234, 0.5], ["Zn", "4i", 0.2061, 0, 0.8085], ["O", "2a", 0, 0, 0], ["O", "8j", 0.1978, 0.3587, 0.2747]], "relaxed_in": "r²SCAN", "starting_structure": "a guess, made by putting other elements into another crystal's structure, and relaxing or resizing it with learned potentials"}, "ground_state": {"method": "r²SCAN", "program": "our DFT code", "energy_above_hull_meV_per_atom": 0, "magnetic_order": "none"}, "notes_on_the_results": {"notes": ["Energies are from the valence-band top, and states are counted down to −12 eV, or −17 for Rb 4p, K 3p and Zn 3d. A shell may have gaps between its marks, so its centre is a mean and needn't be a level. Weight in a distant band can pull a mark far out, and the centre too.", "The highest energy at which Rb 4p holds most of the states is −10.74 eV, and the next band begins 4.85 eV above that. The highest energy at which K 3p holds most of the states is −12.59 eV, and the next band begins 1.05 eV above that.", "The rest of the states lies in shells that aren't named, such as most elements' outer s, or in no orbital, as between the atoms. At the conduction-band bottom it is so large that the named shells are a poor description. Most metals' empty p shells aren't projected on, so their neighbours' counts and shares take in part of that weight."]}, "run_times": {"this_property": ["Our DFT code, r²SCAN single point with density of states (13 atoms, 100 k-points, 900-point k-mesh for the density of states): 55 s on 16 vCPUs (Intel Xeon)."]}}